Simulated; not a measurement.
{"formula": "PdAsO4", "space_group": "C2/c", "property": "band gap", "method": {"name": "HSE06, without phonons or spin–orbit coupling", "program": "dft", "known_error": "In our one test on a magnet of a 4d or 5d metal HSE06's gap was about 2 eV wider than the measured one, and in 44 magnetic insulators of 3d metals it missed by 0.7 eV on average."}, "notes": ["Whether the gap is direct is judged in the zone of the magnetic cell, which is twice as large as the crystal's primitive cell and folds its bands.", "The remaining notes are on the crystal's structure and ground state.", "r²SCAN can choose the wrong magnetic order, or give one to a crystal that really has none."], "caution": "Some of these results are doubtful; see the notes after them.", "values": {"band_gap_eV": 1.63, "gap_type": "direct", "least_direct_gap_eV": 1.63, "sizes_of_the_largest_moments_within_atomic_spheres_μB": {"Pd": 0.52, "O": 0.15}}, "structure": {"cell": {"a": 8.072, "b": 5.688, "c": 7.819, "beta": 96.58}, "sites": [["Pd", "4c", 0.25, 0.25, 0], ["As", "4e", 0, 0.0705, 0.25], ["O", "8f", 0.021, 0.2355, 0.0746], ["O", "8f", 0.1755, 0.1034, 0.7837]], "relaxed_in": "r²SCAN", "starting_structure": "a calculated one from the Alexandria database"}, "ground_state": {"method": "r²SCAN", "program": "dft", "energy_above_hull_meV_per_atom": 116, "band_gap_eV": 0.3, "magnetic_order": "antiferromagnetic"}, "notes_on_the_results": {"notes": ["HSE06 can hold up moments and open a false gap in a compound of a 4d or 5d metal that is really a metal, as many ruthenates and molybdates are."]}, "run_times": {"this_property": ["HSE06 single point with band energies, 2 runs (24 atoms, 24 k-points, spin-polarised): 65 s (bands at 8 k-points) and 98 s (bands at 5 k-points) on 16 vCPUs (Intel Xeon)."]}}